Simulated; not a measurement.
{"subject": "Segregation of O as an interstitial to the coincidence interface of Al-terminated θ-CuAl2(001) with N-terminated WC-type TaN(0001)", "series": ["Guests as interstitials at the coincidence interface of Al-terminated θ-CuAl2(001) with N-terminated WC-type TaN(0001), in which the guest changes", "O as an interstitial at the interfaces of CuAl2 (θ phase), in which the other material or the faces that meet changes"], "method": "Plane-wave PAW r²SCAN, at a cutoff of 540 eV, with no spin–orbit coupling, zero-point energy or entropy. The periodic cell has 210 sites and one guest for every 1.08 nm² of the interface, 8.5 Å from its images. Its size is fixed, and its second interface, whose atoms are held, is 13.8 Å away across the CuAl2. The learned potential PET-MAD proposed forms at the interface from 66 starts. r²SCAN relaxed 6 of those forms, mostly the likeliest to be lowest. The perfect crystal, in a cell of 96 sites, was searched likewise. The potential also started the guest on the host's sites, with that atom pushed into a hole or onto the face, and in further holes. Forms that DFT found lower from those are included. Throughout, the perfect crystal included, the guest is an added atom. It may prefer another sort of site, which isn't compared here. A guest beside a vacancy wasn't tried, and a large one may lie lower there. Nor was it tried on the sites of the TaN or inside that, where it may lie lower. Relaxations ran to 0.015 eV/Å, looser than the program's default, on 4 k-points with a Gaussian smearing of 0.25 eV. Each energy is a single point on 24 k-points, at a smearing of 0.15 eV, with a search for lower electronic states, extrapolated to no smearing. In those the program solves a few k-points and interpolates to the rest, which isn't its default, and the search's trials take a coarser mesh. The other cells' meshes are about as dense. The other methods are such single points on r²SCAN's lowest structures, scaled to their own volume of CuAl2: PBEsol (510 eV, lengths × 1.0011) and RPBE (510 eV, lengths × 1.0199). Neighbours are an element's atoms up to 1.25 times as far as its nearest. A Bader charge is left out where the program warned that the basins are ill-defined. A segregation energy is a form's energy less that of the guest's lowest form in the perfect crystal, so a negative one means that the interface binds it. Whether the guest would dissolve or precipitate isn't tested.", "known_errors": "In our tests on 6 cases at interfaces, twice the area moved the lowest segregation energy by 0.04 eV on average (8% of the mean size, and at most 0.11 eV), and the change in the work of separation by 0.07 eV on average (8% of the mean size, and at most 0.18 eV). Harder searches on other potentials found a form over 0.05 eV lower, in the bulk or at the interface, in none of 20 random cases, and on the faces in 4 of 20. None of those tests had a compound wire or SiO2. An added guest in a conducting compound has many forms. ", "lab_check": "Too few measurements could be compared to pass or fail our segregation energies at interfaces. Against the only one, a loosely measured enthalpy at Al's interface with Al₂O₃, r²SCAN bound the guest too weakly, by 57% of the measured size.", "clean_interface": {"method": "r²SCAN", "surface_cells_of_wire_and_partner": [3, 15], "angle_between_their_shortest_lattice_vectors_deg": 15.0, "wire_strain_percent": 0, "partner_principal_strains_percent": [0.1, -3.7], "wire_thickness_A": 13.8, "partner_thickness_A": 9.8, "wire_atoms_in_a_full_layer": 18, "wire_atoms_added_at_the_interface": 15, "wires_outer_layers": [{"atoms": 14, "spacing_from_the_partners_first_layer_A": 1.09}], "pairs_across_the_interface": {"Al-N": {"shortest_A": 1.87, "within_2.3_A": {"pairs_per_nm2": 38.9, "mean_A": 1.99}}, "Al-Ta": {"shortest_A": 2.94, "within_3.49_A": {"pairs_per_nm2": 38.9, "mean_A": 3.05}}, "Cu-N": {"shortest_A": 3.08}}, "work_of_separation_J_m2": 5.45, "parted_face": "The faces keep the interface's own arrangement or number of atoms, so they aren't both perfect.", "work_of_parting_one_layer_within_the_wire_J_m2": 2.54, "found_by": "learned potentials' searches over translations and the number of the wire's formula units, with the lowest forms relaxed in r²SCAN. The orientation and termination were chosen, and the interface was kept sharp.", "antisites": "The clean interface already has Cu on or near sites of the crystal's Al (2.6 to 3.2 Å from the plane) and Al on a site of the crystal's Cu (3.6 Å from the plane). Sites here are named by their atoms in the clean cell. So a guest or vacancy in such an atom's place is really on the other sublattice, and its binding includes that antisite's removal, while the other element in its place restores the crystal's order."}, "in_the_perfect_crystal": [{"form": "interstitial", "r²SCAN": {"nearest_site_of_the_clean_cell_A": 1.81, "guest_to_neighbours_A": {"Al": [1.92, 1.92, 1.92, 1.92]}, "guest_Voronoi_volume_A3": 10.5, "largest_move_of_the_host_A": 0.2}}], "at_the_interface": [{"form": "interstitial, 1.5 Å from the plane", "such_places_per_nm2": 0.93, "r²SCAN": {"nearest_site_of_the_clean_cell_A": 1.44, "guest_to_neighbours_A": {"Al": [1.86, 1.87, 1.91, 1.93]}, "guest_Voronoi_volume_A3": 10.3, "largest_move_of_the_host_A": 0.46, "guest_Bader_charge_e": -1.83, "segregation_energy_eV": -0.85}}, {"form": "interstitial, 1.5 Å from the plane", "such_places_per_nm2": 0.93, "r²SCAN": {"nearest_site_of_the_clean_cell_A": 1.42, "guest_to_neighbours_A": {"Al": [1.85, 1.86, 1.91, 1.94]}, "guest_Voronoi_volume_A3": 10.4, "largest_move_of_the_host_A": 0.49, "segregation_energy_eV": -0.79}}, {"form": "interstitial, 1.4 Å from the plane", "such_places_per_nm2": 0.93, "r²SCAN": {"nearest_site_of_the_clean_cell_A": 1.43, "guest_to_neighbours_A": {"Al": [1.79, 1.85, 1.89, 1.92]}, "guest_Voronoi_volume_A3": 9.8, "largest_move_of_the_host_A": 0.37, "segregation_energy_eV": -0.65}}, {"form": "interstitial, 1.5 Å from the plane", "such_places_per_nm2": 0.93, "r²SCAN": {"nearest_site_of_the_clean_cell_A": 1.38, "guest_to_neighbours_A": {"Al": [1.78, 1.86, 1.89, 1.93]}, "guest_Voronoi_volume_A3": 10.1, "largest_move_of_the_host_A": 0.84, "segregation_energy_eV": -0.53}}, {"form": "interstitial, 1.5 Å from the plane", "such_places_per_nm2": 0.93, "r²SCAN": {"nearest_site_of_the_clean_cell_A": 1.32, "guest_to_neighbours_A": {"Al": [1.71, 1.78, 1.81]}, "guest_Voronoi_volume_A3": 12.8, "largest_move_of_the_host_A": 0.52, "segregation_energy_eV": -0.47}}, {"form": "interstitial, 1.4 Å from the plane", "such_places_per_nm2": 0.93, "r²SCAN": {"nearest_site_of_the_clean_cell_A": 1.35, "guest_to_neighbours_A": {"Al": [1.76, 1.86, 1.89, 1.89]}, "guest_Voronoi_volume_A3": 9.9, "largest_move_of_the_host_A": 0.43, "segregation_energy_eV": -0.32}}], "lowest_form": {"segregation_energy_eV": {"r²SCAN": -0.85, "PBEsol": -0.83, "RPBE": -0.77}, "agreement": "The methods agree on the sign. In r²SCAN, PBEsol and RPBE the interface binds the guest. They span 0.08 eV, or 9% of the largest."}, "cohesion": {"method": "The cell is parted between its two materials by 13 Å of vacuum, with a dipole correction, and relaxed. The change in the work of separation is the guest's energy on the faces less that in its lowest form at the interface (Rice and Wang's measure), so a positive one strengthens it and a negative one embrittles it. This is ideal brittle parting, with no plasticity, and it matters only as far as the guest gathers there. r²SCAN relaxed 12 forms on the faces, all but one from the potential. The two materials stay joined at the cell's second interface.", "lab_check": "This sort missed its lab check, of the sign of a guest's effect on adhesion. With the guest in the lowest form that counted on either face, r²SCAN (in some cases r²SCAN+rVV10) had the right sign in 12 of 13 cases where it lowers a measured adhesion, and in 6 of 11 where it raises one (3 of 11 before we found values on oxides' faces unsound, and stopped counting them). With the guest kept on the wire's face those were 9 of 13 and 9 of 11. Most of the measurements are loose, and a bare face can be far more reactive than a real one.", "doubts": ["Some of these results are doubtful; see the notes after them."], "with_the_guest_on_the_face_of_the_wire": {"form": "added, in the outermost plane of the face of CuAl2", "r²SCAN": {"guest_to_neighbours_A": {"Al": [1.81, 1.82, 1.87]}, "largest_move_of_the_host_A": 1.08, "guest_Bader_charge_e": -1.83, "change_in_work_function_eV": -0.06, "segregation_energy_eV": -0.74}, "change_in_work_of_separation_eV_per_guest": {"r²SCAN": 0.11, "PBEsol": 0.1, "RPBE": -0.09}, "at_this_coverage": {"r²SCAN": {"J_m2": 0.02, "percent_of_the_clean_work": 0.3}}, "agreement": "The methods disagree on the sign. In RPBE it lowers the work of separation of the interface. In r²SCAN and PBEsol it raises the work of separation of the interface. They span 0.20 eV, or 182% of the largest."}, "with_the_guest_on_the_face_of_the_other_material": {"form": "added, on an atom of Ta that has come out through the N layer of the face of TaN", "r²SCAN": {"guest_to_neighbours_A": {"Ta": [1.73]}, "largest_move_of_the_host_A": 0.13, "guest_Bader_charge_e": -0.96, "change_in_work_function_eV": 1.98, "segregation_energy_eV": 0.73}, "change_in_work_of_separation_eV_per_guest": {"r²SCAN": 1.58, "PBEsol": 1.43, "RPBE": 0.8}, "at_this_coverage": {"r²SCAN": {"J_m2": 0.23, "percent_of_the_clean_work": 4.3}}, "agreement": "The methods agree on the sign. In r²SCAN, PBEsol and RPBE it raises the work of this parting, which isn't the easiest. They span 0.78 eV, or 49% of the largest."}, "notes_on_the_results": {"doubts": ["Relaxed again without the guest, the host of the form on the TaN ends in another form, 1.48 eV below the clean parted cell in r²SCAN. The guest's energies there count from that host. If it takes that form only once the guest has gone, they're too high by as much.", "In r²SCAN, on the faces, the cell without the guest is magnetic, which may be an artefact.", "The clean CuAl2 parts more easily within itself, so this isn't where the joint would break, and its own atoms may also gain by staying on the other face.", "So its faces are metastable, and the value of a guest that disturbs them is unsure by up to about 1.4 eV."]}}, "structure": {"about": "The lowest form at the interface, relaxed in r²SCAN, in Å, from the guest outwards. The interface is normal to z.", "cell": [[6.001, 6.001, 0.0], [-12.001, 6.001, 0.0], [1.585, -1.301, 23.64]], "atoms": "O 0.00 0.00 0.00; Al -0.45 -0.40 -1.76; Al 1.58 0.40 0.90; Al -0.40 -1.63 0.91; Al -1.22 1.18 0.92; N 0.42 1.56 2.04; N -1.58 -0.48 2.07; N 1.23 -1.26 2.01; Cu -2.79 0.39 -1.03; Cu 0.59 -2.77 -1.15; Cu -2.08 -2.15 -1.00; Al 2.77 -0.75 -1.35; Al 2.09 2.14 -1.39; Al -0.71 2.96 -1.29; Al 0.76 3.19 1.01; Al -3.17 -0.90 0.99; Ta 0.02 -0.06 3.50; Al 2.43 -2.44 0.86; Al 0.41 1.55 -3.52; N 3.22 0.74 2.03; N -2.39 2.27 2.09; N -0.77 -3.26 2.05; Al 1.46 -1.57 -3.49; Al -2.59 0.30 -3.52; Al -3.88 1.87 0.95; Al 3.60 2.36 1.00; Ta 2.01 1.94 3.52; Ta -0.80 2.75 3.48; Ta -1.97 -2.07 3.52; Al 4.42 -0.47 0.89; Al 0.41 -4.42 0.95; Ta -2.77 0.73 3.53; Ta 2.82 -0.86 3.49; Al -1.60 -2.62 -3.40; Ta 0.83 -2.85 3.49; Cu -0.51 -0.54 -4.54; Al -3.45 2.40 -2.09; N -3.57 -2.48 2.08; N -4.36 0.32 2.10; N -0.32 4.36 2.12; N 2.03 -4.03 2.00; Cu 2.55 -3.56 -2.33; N 4.03 -2.07 2.03; Cu -4.66 -1.42 -0.97; Al 3.40 0.48 -3.61; Al 4.74 1.49 -1.25; Cu 4.44 -2.47 -1.04; N 0.41 1.54 4.94; N -1.57 -0.46 4.95; N 1.22 -1.26 4.93; Al -1.50 3.45 -3.73; Cu -5.33 1.26 -0.98; Cu -2.77 4.68 -1.67; Al 0.39 -4.49 -3.51; Cu 2.43 2.44 -4.70; Cu 5.34 -0.57 -2.34; N 3.22 0.74 4.93; Al -4.55 -1.64 -3.48; N -0.77 -3.26 4.94; N -2.38 2.34 4.95; Al -5.93 -0.15 0.97; Al 1.50 0.45 -5.85; Ta 4.82 1.13 3.50; Ta -4.77 -1.26 3.54; Ta -3.56 3.53 3.49; Ta 3.63 -3.65 3.50; Al -1.50 1.44 -5.89; Al 4.46 -2.56 -3.58; Al 3.21 -5.33 1.09; Al 0.32 -2.66 -5.73; N 6.00 -0.07 2.01; Cu -3.56 2.40 -4.66; N -5.15 3.11 2.05; Ta 0.03 -0.06 6.40; Al 5.36 -3.38 0.93; Cu 2.45 -3.55 -4.75; Al -2.60 -1.48 -5.72; N -3.23 5.18 2.13; Cu -5.12 3.88 -1.10; N -3.58 -2.47 4.96; N -0.39 4.34 4.96; N -4.38 0.35 4.98; N 4.02 -2.06 4.94; N 2.02 -4.05 4.94; Ta -5.57 1.53 3.53; Al -5.65 1.44 -3.50; Ta 5.62 -1.67 3.50; Al 0.43 3.42 -5.94; Cu -6.52 -0.63 -2.32; Ta 2.02 1.94 6.40; Ta -1.98 -2.06 6.40; Ta -0.78 2.74 6.41; Al 3.45 -1.53 -5.91; Ta -2.78 0.74 6.42; Ta 2.82 -0.86 6.39; Ta 0.83 -2.86 6.40; Cu -0.49 -0.48 -7.06; Cu 5.41 -0.54 -4.78; Al -4.50 0.37 -5.77; Al -4.60 4.48 -3.55; Al 7.29 -1.25 1.05; N -7.15 1.12 2.07; Al 7.46 0.41 -1.21; Al 4.36 1.38 -6.05; N 6.02 -0.07 4.94; N -3.18 5.14 4.95; N -5.18 3.14 4.95; Al -2.65 4.49 -5.86; Al -7.77 1.09 -1.18; N 0.42 1.54 7.83; N -1.57 -0.45 7.83; N 1.22 -1.26 7.83; Cu 2.40 2.59 -7.25; Ta 4.82 1.14 6.38; Ta -4.78 -1.26 6.42; Cu -6.56 -0.55 -4.78; Ta -3.58 3.54 6.42; Al 1.62 -1.45 -7.86; Ta 3.63 -3.67 6.40; Cu -3.55 2.25 -7.16; Ta -7.58 -0.48 3.50; Cu 2.52 -3.64 -7.12; Ta 7.61 0.35 3.52; Al -1.30 -2.59 -7.88; N 3.21 0.74 7.81; N -0.78 -3.25 7.81; N -2.38 2.35 7.85; Al 0.52 1.36 -8.50; Ta -5.58 1.54 6.43; Ta 5.63 -1.67 6.40; Al -5.58 3.34 -5.84; Al -1.49 3.41 -7.97; N -7.18 1.14 4.96; N -3.59 -2.46 7.82; N -0.39 4.35 7.86; N -4.38 0.35 7.86; N 2.01 -4.04 7.82; N 4.03 -2.06 7.82; Cu 5.50 -0.71 -7.18; Al -2.11 0.57 -8.89; Al -4.25 -1.07 -8.18; Ta 0.04 -0.08 9.32; Al -8.61 0.37 -3.63; Al 7.50 0.34 -5.80; Cu -0.07 -0.95 -9.59; Al -7.49 1.49 -5.91; Ta -1.99 -2.05 9.25; Ta 2.04 1.94 9.29; Cu -6.53 -0.48 -7.18; Ta -0.78 2.75 9.32; Ta 2.86 -0.87 9.29; Ta -2.79 0.72 9.33; Ta 0.79 -2.84 9.34; N 6.02 -0.06 7.82; Al 3.22 1.48 -9.27; Ta -7.58 -0.46 6.43; Al 4.33 -2.40 -8.64; Ta 7.63 0.34 6.40; Al -5.70 1.61 -8.26; Al -4.36 4.45 -8.08; Cu 2.58 -0.82 -9.98; Al 6.43 1.41 -7.99; Cu 2.21 -3.36 -9.56; Cu -2.42 -1.84 -9.92; N 4.83 -4.87 7.86; Cu -1.05 2.60 -10.09; Ta 4.80 1.15 9.23; Ta -4.77 -1.24 9.33; Ta -3.57 3.54 9.34; Ta 3.62 -3.68 9.28; Cu 1.33 3.24 -10.05; Cu -3.82 2.35 -9.69; N 6.82 -2.85 7.86; Al -0.29 -3.43 -10.24; N -1.57 -0.50 10.72; Cu 5.08 -0.17 -9.59; N 0.44 1.54 10.73; N 1.30 -1.23 10.72; Ta 5.59 -1.65 9.32; Ta -5.56 1.53 9.37; N -0.87 -3.26 10.64; N 3.25 0.74 10.66; N -2.35 2.29 10.70; Cu -2.75 4.51 -9.95; N -0.32 4.31 10.67; N 2.01 -3.99 10.62; N -3.55 -2.45 10.68; N -4.36 0.35 10.67; Cu -6.37 -0.66 -9.63; N 4.01 -2.14 10.70; Al -1.22 1.06 11.72; Al 1.73 0.34 11.71; N 8.82 -0.85 7.86; Al -8.31 0.70 -8.60; Ta 7.59 0.39 9.30; Ta -7.58 -0.47 9.39; Al 0.89 3.22 11.72; Al 2.36 -2.50 11.69; N 5.95 0.00 10.66; Al -3.56 -0.79 -11.81; Cu 1.62 -3.98 -11.79; Al -5.76 1.30 -11.12; Al 7.50 0.21 -10.17; N 4.84 -4.81 10.68; Al 4.81 1.16 11.79; N 6.84 -2.83 10.89; Al -5.12 3.91 -11.51; Al 5.19 -3.32 11.75; Al 7.11 -1.05 11.67; N 8.71 -0.83 10.64; Cu -8.25 0.55 -11.17"}, "run_times": ["relaxations with the learned potential PET-MAD, which propose the guest's sites, 4 runs (96 to 210 atoms): 210 to 745 s each on 16 vCPUs (AMD EPYC, Intel Xeon).", "r²SCAN relaxation, 2 runs (96 to 97 atoms): 90 to 100 s each on 8 vCPUs (AMD EPYC).", "r²SCAN single point, with a search for lower electronic states, in the DFT code, 2 runs (96 to 97 atoms): 303 to 489 s each on 8 vCPUs (AMD EPYC).", "PBEsol stresses of the perfect crystal, for its lattice, in the DFT code (6 atoms): 51 s on 16 vCPUs (AMD EPYC).", "PBEsol single point, with a search for lower electronic states, in the DFT code, 2 runs (96 to 97 atoms): 140 to 204 s each on 8 vCPUs (AMD EPYC).", "RPBE stresses of the perfect crystal, for its lattice, in the DFT code (6 atoms): 49 s on 16 vCPUs (AMD EPYC).", "RPBE single point, with a search for lower electronic states, in the DFT code, 2 runs (96 to 97 atoms): 136 to 281 s each on 8 vCPUs (AMD EPYC).", "r²SCAN relaxation, 12 runs (210 to 211 atoms): 308 to 867 s each on 16 vCPUs (AMD EPYC, Intel Xeon, Intel Xeon 6975P-C).", "r²SCAN single point, with a search for lower electronic states, in the DFT code, in which at least one calculation stopped for want of memory, 7 runs: 160 to 490 s each on 16 vCPUs (AMD EPYC, AMD EPYC 9755, Intel Xeon, Intel Xeon 6975P-C).", "r²SCAN single point, with a search for lower electronic states, in the DFT code, 7 runs (210 to 211 atoms): 668 to 2,137 s each on 32 vCPUs (AMD EPYC, Intel Xeon).", "PBEsol single point, with a search for lower electronic states, in the DFT code, 2 runs (210 to 211 atoms): 737 to 1,031 s each on 16 vCPUs (Intel Xeon).", "RPBE single point, with a search for lower electronic states, in the DFT code, in which at least one calculation stopped for want of memory, 2 runs: 140 to 350 s each on 16 vCPUs (AMD EPYC, Intel Xeon).", "RPBE single point, with a search for lower electronic states, in the DFT code, 8 runs (210 to 211 atoms): 35 to 83 s each on one H100.", "r²SCAN relaxation, 21 runs (210 to 211 atoms): 25 to 46 s each on one H100.", "r²SCAN single point, with a search for lower electronic states, in the DFT code, 6 runs (210 to 211 atoms): 168 to 328 s each on one H100.", "PBEsol single point, with a search for lower electronic states, in the DFT code, 6 runs (210 to 211 atoms): 68 to 92 s each on one H100."]}